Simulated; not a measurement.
{"material": "amorphous Al₄₁Hf₂₀Te₃₉ oxide", "family": "optical oxide films and glasses", "design": {"base": "Al", "second": "Te", "second_percent": 39, "third": "Hf", "third_percent": 20, "fourth": null, "fourth_percent": 0}, "nominal_atomic_percent": {"Al": 14.67, "Hf": 7.16, "O": 64.22, "Te": 13.95}, "method": "One cell of this glass, which learned potentials quenched from the melt and DFT then relaxed. One cell's values scatter about the glass's. Springs kept the hot anions from pairing. So fast a quench leaves more disorder than a real glass has, and the composition may really crystallise or unmix. VASP then calculated the cells in r²SCAN+rVV10 at one k-point, without spin. A cell counts as relaxed if no force is over 0.15 eV/Å. A learned potential proposes how the ions follow a strain or a field, and directions in which it slides are pinned. That can leave one cell's modulus a fifth too high. The moduli are Voigt's averages, an upper bound. Neighbours are counted within 1.32 times the cation's usual distance to its three nearest anions, and their means are over the cations. The mean bond length averages each kind of bond's median. The formation energy is from the elements' crystals and molecules, whose runs had their own cutoff and k-meshes, with no correction. The electrons' responses are plain r²SCAN's. The spectrum is of independent electrons on a finer mesh, with the empty bands raised by HSE06's shift. Tauc's line is fitted where α is 30,000 to 200,000 per cm, and no gap is given where it ends well below the cells' lowest transitions. The index is at 633 nm, from ε∞ in a finite field, with that spectrum's dispersion.", "check_against_measurements": {"summary": "Against measurements on dense films and bulk glasses of oxides and oxynitrides, this method's mean error, and its root-mean-square error in a change, were: density 1% low and 5% (45 cases); Young's modulus 18% low and 21% (29 cases); index 1% high and 3% (34 cases); dielectric constant κ 3% low and 37% (76 cases); Tauc gap 13% low and 23% (31 cases, and 1 with no value). Over amorphous materials of all sorts, they were 1% high and 2% for 50 bond lengths, and 1% high and 13% for 53 coordination numbers. No formation energy or thermal conductivity was compared.", "properties": {"density": {"bar": "met", "least_change_taken_as_resolved": "12%"}, "Young's modulus": {"bar": "missed, with an error in a change of 21% (23% among films), against a bar of 11% and 64% for predicting no change", "least_change_taken_as_resolved": "26%"}, "refractive index": {"bar": "missed, with an error in a change of 4.1% among films, against a bar of 3.5% and 19% for predicting no change", "least_change_taken_as_resolved": "7%"}, "dielectric constant κ": {"bar": "missed, with an error in a change of 37% (45% among films), against a bar of 15% and 90% for predicting no change", "least_change_taken_as_resolved": "57%"}, "Tauc gap": {"bar": "missed, with an error in a change of 23%, against a bar of 9% and 39% for predicting no change", "least_change_taken_as_resolved": "26%"}, "mean bond length": {"bar": "missed, with an error in a change of 2.7% among films, against a bar of 2% and 22% for predicting no change", "least_change_taken_as_resolved": "4%"}, "mean coordination number": {"bar": "missed, with an error in a change of 13% (15% among films), against a bar of 10% and 69% for predicting no change", "least_change_taken_as_resolved": "17%"}}}, "doubts": [], "atoms_in_the_cell": {"Al": 14, "Hf": 7, "O": 63, "Te": 14}, "density_g_per_cm3": 5.3, "youngs_modulus_gpa": 69.837, "mean_coordination": 4.657, "mean_bond_length_angstrom": 1.945, "formation_energy_ev_per_atom": -2.415, "static_dielectric_constant": 11.849, "refractive_index": 1.966, "tauc_gap_ev": 4.006, "bulk_modulus_gpa": 43.76, "shear_modulus_gpa": 28.296, "electronic_dielectric_constant": 3.726, "hse06_gap_between_levels_at_gamma_ev": 4.484, "failures": [], "structure_from_the_learned_potential": {"cubic_cell_side_angstrom": 11.107, "positions_angstrom": {"Al": [[8.194, 8.049, 8.992], [5.179, 2.671, 0.486], [9.123, 3.239, 4.802], [7.424, 1.414, 2.578], [3.664, 8.624, 3.698], [3.955, 5.179, 4.384], [2.136, 3.65, 1.785], [2.746, 6.279, 2.289], [8.518, 10.022, 6.51], [6.506, 3.853, 9.112], [10.601, 6.054, 8.321], [10.768, 0.125, 5.291], [4.808, 5.532, 6.92], [8.225, 1.807, 7.473]], "Hf": [[9.522, 10.728, 11.06], [10.801, 9.447, 8.306], [1.789, 10.986, 10.358], [3.676, 5.139, 10.756], [1.068, 9.6, 2.124], [11.034, 2.744, 9.436], [6.969, 4.402, 2.884]], "O": [[0.283, 0.332, 1.033], [1.071, 2.926, 7.502], [4.523, 9.753, 4.718], [8.97, 6.408, 8.951], [8.677, 0.276, 1.966], [9.351, 9.153, 9.832], [5.753, 9.1, 11.085], [5.346, 3.947, 10.401], [10.871, 10.378, 3.606], [4.301, 8.779, 2.049], [3.564, 4.677, 6.024], [7.114, 6.648, 3.318], [1.604, 7.6, 1.786], [6.028, 4.743, 7.779], [3.874, 0.363, 7.063], [2.006, 1.786, 9.585], [3.534, 6.885, 3.84], [2.86, 4.359, 9.08], [0.385, 7.485, 8.894], [7.664, 0.115, 7.543], [6.415, 2.565, 1.704], [4.367, 6.099, 1.414], [5.227, 1.24, 10.606], [5.242, 4.293, 3.601], [10.949, 4.701, 9.369], [5.239, 6.645, 10.275], [3.674, 10.284, 10.314], [2.514, 4.705, 3.282], [1.433, 0.319, 5.7], [0.771, 3.079, 0.627], [4.133, 6.911, 7.748], [1.739, 10.159, 8.36], [9.757, 7.875, 4.443], [5.613, 6.226, 5.483], [10.567, 6.054, 6.576], [9.619, 2.324, 8.296], [8.072, 4.805, 4.687], [1.019, 9.135, 10.952], [6.532, 8.315, 8.429], [1.396, 2.41, 2.955], [6.764, 2.154, 8.57], [0.567, 8.656, 6.436], [7.683, 0.165, 10.424], [7.683, 7.317, 10.749], [8.109, 2.449, 5.93], [9.0, 8.6, 7.454], [8.018, 4.162, 9.912], [10.069, 9.238, 1.5], [10.679, 4.245, 4.386], [2.058, 9.244, 3.78], [2.56, 10.788, 1.324], [10.193, 10.774, 6.911], [7.133, 5.337, 1.066], [2.721, 6.999, 10.262], [6.431, 0.224, 3.433], [3.603, 3.254, 0.927], [8.941, 10.832, 4.879], [9.726, 1.92, 11.039], [2.032, 5.256, 0.911], [8.313, 2.797, 3.248], [10.608, 1.887, 4.916], [10.911, 0.043, 9.609], [7.002, 9.398, 5.616]], "Te": [[7.448, 6.588, 5.16], [10.656, 2.029, 1.622], [6.002, 7.258, 0.975], [2.846, 2.774, 8.065], [4.749, 8.119, 9.028], [4.517, 10.378, 0.953], [9.062, 9.712, 3.194], [8.684, 5.629, 10.812], [0.228, 7.222, 5.287], [2.591, 10.208, 6.577], [0.969, 7.2, 10.891], [6.278, 0.355, 9.213], [5.914, 10.899, 5.223], [1.024, 3.089, 4.751]]}}, "structure_relaxed_by_dft": {"cubic_cell_side_angstrom": 11.147, "positions_angstrom": {"Al": [[8.21, 8.077, 9.026], [5.201, 2.691, 0.475], [9.155, 3.235, 4.803], [7.46, 1.424, 2.574], [3.681, 8.669, 3.711], [3.969, 5.212, 4.38], [2.156, 3.683, 1.789], [2.765, 6.316, 2.284], [8.541, 10.073, 6.541], [6.531, 3.872, 9.134], [10.629, 6.094, 8.35], [10.799, 0.12, 5.314], [4.852, 5.546, 6.92], [8.279, 1.808, 7.508]], "Hf": [[9.545, 10.76, 11.107], [10.813, 9.483, 8.343], [1.779, 11.013, 10.419], [3.682, 5.155, 10.777], [1.077, 9.626, 2.137], [11.101, 2.776, 9.449], [6.986, 4.413, 2.88]], "O": [[0.296, 0.33, 1.031], [1.129, 2.87, 7.561], [4.553, 9.819, 4.709], [9.001, 6.439, 8.997], [8.708, 0.265, 1.982], [9.358, 9.185, 9.878], [5.703, 9.088, 11.105], [5.355, 3.96, 10.414], [10.914, 10.421, 3.614], [4.288, 8.825, 2.045], [3.598, 4.723, 6.02], [7.18, 6.622, 3.327], [1.607, 7.623, 1.785], [6.062, 4.744, 7.785], [3.729, 0.504, 7.183], [2.032, 1.753, 9.644], [3.573, 6.924, 3.832], [2.798, 4.324, 9.174], [0.363, 7.529, 8.947], [7.709, 0.12, 7.597], [6.44, 2.572, 1.699], [4.386, 6.147, 1.395], [5.258, 1.263, 10.622], [5.263, 4.317, 3.606], [10.976, 4.725, 9.377], [5.248, 6.658, 10.303], [3.668, 10.315, 10.364], [2.542, 4.745, 3.275], [1.414, 0.291, 5.727], [0.797, 3.08, 0.617], [4.172, 6.898, 7.796], [1.705, 10.184, 8.406], [9.861, 7.919, 4.444], [5.664, 6.271, 5.497], [10.617, 6.123, 6.602], [9.666, 2.32, 8.348], [8.077, 4.783, 4.72], [1.025, 9.154, 11.014], [6.545, 8.327, 8.464], [1.402, 2.45, 2.966], [6.821, 2.167, 8.615], [0.569, 8.701, 6.468], [7.706, 0.167, 10.462], [7.68, 7.327, 10.764], [8.187, 2.423, 5.953], [9.013, 8.642, 7.488], [8.035, 4.198, 9.946], [10.116, 9.29, 1.518], [10.714, 4.245, 4.412], [2.058, 9.257, 3.794], [2.576, 10.817, 1.336], [10.226, 10.813, 6.943], [7.128, 5.368, 1.053], [2.717, 7.023, 10.296], [6.476, 0.254, 3.466], [3.63, 3.285, 0.93], [8.992, 10.85, 4.901], [9.79, 1.921, 11.072], [2.053, 5.281, 0.909], [8.35, 2.81, 3.243], [10.659, 1.88, 4.902], [10.942, 0.007, 9.671], [7.02, 9.478, 5.639]], "Te": [[7.493, 6.566, 5.167], [10.723, 2.032, 1.593], [6.008, 7.28, 0.962], [2.892, 2.736, 8.156], [4.771, 8.129, 9.053], [4.515, 10.394, 0.944], [9.118, 9.749, 3.217], [8.688, 5.662, 10.848], [0.265, 7.269, 5.319], [2.575, 10.29, 6.657], [0.973, 7.229, 10.929], [6.312, 0.386, 9.249], [5.937, 10.952, 5.222], [1.012, 3.085, 4.759]]}}, "run_times": ["melt and quench on the learned potential PET-MAD-S 1.6 (with VASP's single points, to correct its pressure), 6 runs (98 to 103 atoms): 7,866 to 8,951 s each on 4 vCPUs (AMD EPYC).", "r²SCAN+rVV10 relaxation in VASP, 6 runs (98 to 103 atoms): 438 to 699 s each on 16 vCPUs (AMD EPYC).", "r²SCAN response to a field in VASP, 4 runs (98 to 103 atoms): 1,277 to 3,843 s each on 16 vCPUs (AMD EPYC).", "r²SCAN+rVV10 force constants in VASP, 4 runs (98 to 103 atoms): 523 to 753 s each on 16 vCPUs (AMD EPYC).", "r²SCAN+rVV10 elastic constants in VASP, 6 runs (98 to 103 atoms): 834 to 1,825 s each on 16 vCPUs (AMD EPYC).", "HSE06 levels in VASP, 4 runs (98 to 103 atoms): 174 to 244 s each on 16 vCPUs (AMD EPYC).", "r²SCAN optical spectrum in VASP, 4 runs (98 to 103 atoms): 506 to 830 s each on 16 vCPUs (AMD EPYC).", "r²SCAN response to a field in VASP (again, by damped steps, as the Born charges had missed their sum rule) (103 atoms): 2,700 s on 16 vCPUs (AMD EPYC).", "r²SCAN response to a field in VASP (again, by damped steps, as the Born charges had missed their sum rule), with no result: 2,657 s on 16 vCPUs (AMD EPYC)."]}